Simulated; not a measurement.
{"formula": "Cu2SnSe2S", "space_group": "Cmc2_1", "property": "Seebeck coefficient against doping and temperature", "of": {"carriers": "electrons"}, "method": {"name": "Boltzmann equation at a constant relaxation time, on HSE06's bands with spin–orbit coupling, as our own script fitted them to its levels and r²SCAN's", "program": "The DFT code and BoltzTraP2 26.3.1", "known_error": "In our tests on five undoped semimetals at 300 K, it had the wrong sign in two, and missed the measured coefficients by 8 to 79 μV/K, while it gave another, Fe₂VAl, a false gap of about 1 eV. In later tests with the DFT code on ScAs and WSi₂, whose bands overlap by over 1 eV, it had the right signs, and missed their small coefficients by up to 7 μV/K. In our tests on 16 doped crystals with gaps under 1 eV in r²SCAN, it missed 66 measured coefficients by 20 μV/K in the median, and nine in ten by under 70."}, "notes": ["BoltzTraP2 interpolated the bands from 148 k-points that symmetry leaves distinct, and misses further points near the edges by about 2 meV.", "The undoped values hang on the gap, and the coefficient above all on the assumption that electrons and holes have the same relaxation time. At 300 K they hold only for a perfect crystal, since a real one's defects can outnumber so few carriers.", "Each mass is that of one parabolic band with as many electrons and the same conductivity or Seebeck coefficient. Those are of the electrons alone, and count the undoped crystal's own among them.", "The values without an axis are for grains of all orientations side by side.", "While one sign of carrier conducts, the coefficient depends on how the relaxation time changes with energy, and not on its length. The second set of values has scattering in proportion to the density of states, which in doped crystals missed measurements by more, nearly always falling short, and sometimes had the wrong sign.", "Doping only moves the Fermi level in the static crystal's bands, which is crude at 10²¹ per cm³. Phonon drag and polarons are left out, and whether the crystal can be so doped or so heated isn't calculated.", "The remaining notes are on the crystal's structure and ground state.", "r²SCAN puts Cu's and Ag's filled d levels too high, so such a compound's gap is typically 0.6 to 1.1 eV too narrow, and can close."], "caution": "Some of these results are doubtful; see the notes after them.", "structure": {"cell": {"a": 11.882, "b": 6.837, "c": 6.547}, "sites": [["Cu", "8b", 0.159, 0.1734, 0], ["Sn", "4a", 0, 0.3231, 0.5046], ["Se", "8b", 0.1769, 0.1563, 0.6335], ["S", "4a", 0, 0.3218, 0.115]], "relaxed_in": "r²SCAN", "starting_structure": "a calculated one from the Alexandria database"}, "values": {"net_doping_per_cm3": [1e+18, 1e+19, 1e+20, 1e+21], "seebeck_coefficient_microvolt_per_K": {"300 K": [-194, -67, -35, null], "600 K": [-281, -129, -80, null], "900 K": [-216, -193, -124, null]}, "seebeck_coefficient_with_scattering_by_density_of_states_microvolt_per_K": {"300 K": [-140, -22, 35, null], "600 K": [-217, -59, 32, null], "900 K": [-207, -103, 12, null]}, "seebeck_coefficient_by_axis_microvolt_per_K": {"a": {"300 K": [-203, -68, -31, null], "600 K": [-290, -131, -71, null], "900 K": [-253, -194, -112, null]}, "b": {"300 K": [-191, -65, -34, null], "600 K": [-275, -127, -80, null], "900 K": [-188, -190, -125, null]}, "c": {"300 K": [-190, -67, -37, null], "600 K": [-281, -130, -85, null], "900 K": [-218, -196, -130, null]}}, "conductivity_over_relaxation_time_1e18_per_ohm_m_s": {"300 K": [0.27, 2.0, 9.9, null], "600 K": [0.23, 1.9, 9.2, null], "900 K": [0.45, 1.5, 7.7, null]}, "conductivity_over_relaxation_time_by_axis_1e18_per_ohm_m_s": {"a": {"300 K": [0.19, 1.6, 7.4, null], "600 K": [0.17, 1.4, 6.8, null], "900 K": [0.32, 1.1, 5.6, null]}, "b": {"300 K": [0.28, 2.0, 9.6, null], "600 K": [0.24, 1.8, 8.9, null], "900 K": [0.46, 1.5, 7.6, null]}, "c": {"300 K": [0.34, 2.5, 13, null], "600 K": [0.29, 2.3, 12, null], "900 K": [0.56, 1.9, 10, null]}}, "undoped_seebeck_coefficient_microvolt_per_K": {"300 K": -520, "600 K": -277, "900 K": -188}, "undoped_seebeck_coefficient_with_scattering_by_density_of_states_microvolt_per_K": {"300 K": -714, "600 K": -347, "900 K": -225}, "undoped_seebeck_coefficient_by_axis_microvolt_per_K": {"a": {"300 K": -620, "600 K": -341, "900 K": -244}, "b": {"300 K": -392, "600 K": -218, "900 K": -149}, "c": {"300 K": -587, "600 K": -293, "900 K": -190}}, "undoped_conductivity_over_relaxation_time_1e18_per_ohm_m_s": {"300 K": 0.00031, "600 K": 0.054, "900 K": 0.37}, "undoped_conductivity_over_relaxation_time_by_axis_1e18_per_ohm_m_s": {"a": {"300 K": 0.0002, "600 K": 0.037, "900 K": 0.26}, "b": {"300 K": 0.00036, "600 K": 0.058, "900 K": 0.39}, "c": {"300 K": 0.00039, "600 K": 0.066, "900 K": 0.46}}, "undoped_carriers_of_each_sign_per_cm3": {"300 K": 970000000000000.0, "600 K": 2.1e+17, "900 K": 1.9e+18}, "fermi_level_above_the_conduction_band_bottom_eV": {"300 K": [0.02, 0.15, 0.45, null], "600 K": [-0.04, 0.12, 0.4, null], "900 K": [-0.06, 0.07, 0.33, null]}, "conductivity_mass_in_electron_masses": {"300 K": [0.11, 0.14, 0.28, null], "600 K": [0.13, 0.15, 0.31, null], "900 K": [0.17, 0.19, 0.36, null]}, "seebeck_mass_in_electron_masses": {"300 K": [0.091, 0.11, 0.25, null], "600 K": [0.1, 0.12, 0.3, null], "900 K": [0.13, 0.15, 0.34, null]}, "highest_power_factor_over_relaxation_time_1e10_W_per_m_K2_s": {"300 K": 3.5, "600 K": 14, "900 K": 23}, "doping_at_that_power_factor_per_cm3": {"300 K": 2e+20, "600 K": 3e+20, "900 K": 4e+20}, "seebeck_coefficient_at_that_power_factor_microvolt_per_K": {"300 K": -51, "600 K": -92, "900 K": -111}, "with_a_coefficient_of_at_least_100_microvolt_per_K": {"highest_power_factor_over_relaxation_time_1e10_W_per_m_K2_s": {"300 K": 1.1, "600 K": 3.1}, "doping_at_that_power_factor_per_cm3": {"300 K": 2e+18, "600 K": 1e+19}, "seebeck_coefficient_at_that_power_factor_microvolt_per_K": {"300 K": -133, "600 K": -118}}, "gap_of_these_bands_eV": 0.43}, "ground_state": {"method": "r²SCAN", "program": "dft", "energy_above_hull_meV_per_atom": 40, "magnetic_order": "none"}, "notes_on_the_results": {"notes": ["The bands are r²SCAN's, corrected by a fit to HSE06's own levels at 50 k-points. Near the edges the fit misses a point that is left out of it by about 16 meV, on average.", "The bands have a gap of 0.43 eV, against a gap of 0.02 eV in r²SCAN with spin–orbit coupling.", "Within 0.3 eV of their bottom, the conduction bands have minima at Γ (one valley). Near the valence band's top the fit misses one of HSE06's own levels by 34 meV.", "If the real crystal has a gap, even HSE06 may leave it too narrow or closed, since the structure was relaxed without one, which can move the bonds that set it.", "The undoped crystal's own electrons and holes change the coefficient by 10 μV/K or more up to 10¹⁸ per cm³ at 900 K, and the second set's often at heavier doping and lower temperature too. Those values hang on the gap, and on giving electrons and holes the same relaxation time.", "A null Seebeck coefficient at one doping is where the Fermi level would lie over 0.5 eV beyond the gap, which wasn't calculated.", "The highest power factor is sought among the dopings of 10¹⁷ to 10²¹ per cm³ that give the coefficient the carriers' own sign, and leave the Fermi level within 0.5 eV of the gap. At 300, 600 and 900 K it is still rising at one of those limits. At 300 and 600 K its coefficient is under 100 μV/K in size, so the carriers' own conduction of heat would leave a poor thermoelectric."]}, "run_times": {"this_property": ["r²SCAN+SOC single point with band energies, 7 runs (12 atoms, 200 k-points): from 35 s (bands at 8 k-points) to 61 s (bands at 51 k-points) on 16 vCPUs (AMD EPYC), summing to 5.8 min.", "Gaussian-process model of a hybrid's correction to the bands, 4 runs: 2 to 3 s each on 4 vCPUs (AMD EPYC), summing to 9 s.", "HSE06+SOC single point with band energies, 7 runs (12 atoms, 3×3×3 k-mesh, bands at 6 k-points, light settings): 1.7 to 2.1 min each on 32 vCPUs (AMD EPYC), summing to 13 min.", "BoltzTraP2, band interpolation and Boltzmann transport (12 atoms, 14 bands, 148 irreducible k-points): 12 s on 4 vCPUs (AMD EPYC).", "BoltzTraP2, band interpolation and search for valleys (12 atoms, 14 bands, 148 irreducible k-points): 10 s on 4 vCPUs (AMD EPYC).", "Together these used 8.5 vCPU-hours."]}}